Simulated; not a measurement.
{"formula": "BaSr2PbF8", "space_group": "I4/mmm", "property": "effective masses", "method": {"name": "r²SCAN without spin–orbit coupling or phonons, as the bare bands' conductivity masses, averaged over each edge's carriers at 300 K", "program": "The DFT code and BoltzTraP2 26.3.1"}, "notes": ["A carrier's mass is the harmonic mean over directions.", "The distance to the next band is the least at one k-point, among the states within 0.1 eV of the edge.", "Spin–orbit coupling on its heavy atoms can change the masses markedly.", "Values are capped at 50 mₑ. A heavier mass is only rough, and the interpolation's noise can make it far too light.", "Coordinates of k are in the reciprocal axes of the conventional cell.", "The remaining notes are on the crystal's structure and ground state.", "Without spin–orbit coupling, the gap in r²SCAN of a halide of Tl or Pb is typically about 10% too narrow.", "With spin–orbit coupling a gap in r²SCAN is usually too narrow, so it needn't be nearer the real one than the gap without."], "caution": "Some of these results are doubtful; see the notes after them.", "structure": {"cell": {"a": 5.913, "c": 11.898}, "sites": [["Ba", "2a", 0, 0, 0], ["Sr", "4d", 0, 0.5, 0.25], ["Pb", "2b", 0, 0, 0.5], ["F", "16m", 0.2445, 0.2445, 0.3697]], "relaxed_in": "r²SCAN", "starting_structure": "a calculated one, made by putting other elements into a structure from the Materials Project or the Crystallography Open Database and relaxing it with the learned potential PET-OMat"}, "values": {"electron_mass_mₑ": 1.5, "electron_masses_by_direction_mₑ": {"in the ab plane": 1.0, "along c": 20}, "electron_density_of_states_mass_mₑ": 4.9, "effective_density_of_conduction_states_at_300_K_per_cm3": 2.8e+20, "conduction_bottom_at": "zone-boundary point k = (0.5, 0, 0.5)", "distance_to_the_next_conduction_band_eV": 0.76, "hole_mass_mₑ": 4.2, "hole_masses_by_direction_mₑ": {"in the ab plane": 2.8, "along c": "over 50"}, "hole_density_of_states_mass_mₑ": 6.8, "effective_density_of_valence_states_at_300_K_per_cm3": 4.4e+20, "valence_top_at": "zone-boundary point k = (0.5, 0.5, 0.5)", "distance_to_the_next_valence_band_eV": 1.34}, "ground_state": {"method": "r²SCAN", "program": "dft", "energy_above_hull_meV_per_atom": 10, "magnetic_order": "none"}, "notes_on_the_results": {"notes": ["Holes, whose edge lies at the zone-boundary point k = (0.5, 0.5, 0.5): 2.80 mₑ in the ab plane and 140 along c, with a harmonic mean of 4.15. Their density-of-states mass, with all bands and valleys, is 6.76 mₑ. At the edge's own wavevector, the next band lies 1.47 eV lower. Among the states within 0.1 eV of the edge, that vertical distance falls to about 1.34 eV."], "on_the_method": {"known_error": "We have no test on bands as narrow as its holes', whose masses depend strongly on the functional, and whose real carriers often hop as small polarons."}}, "run_times": {"this_property": ["r²SCAN single point with band energies (12 atoms, 75 k-points, bands at 30 k-points): 6 s on 4 vCPUs (AMD EPYC).", "r²SCAN single point with band energies, 4 runs (12 atoms, 75 k-points): from 7 s (bands at 258 k-points) to 12 s (bands at 320 k-points) on 16 vCPUs (AMD EPYC), summing to 35 s.", "BoltzTraP2, band interpolation and Boltzmann transport (12 atoms, 3 bands, 427 irreducible k-points): 3 s on 4 vCPUs (Intel Xeon).", "Together these used 9.9 vCPU-minutes."]}}